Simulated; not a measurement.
{"material": "amorphous Si₈₂Al₁₈ oxynitride with 73% N", "nominal_atomic_percent": {"Al": 7.5, "N": 42.57, "O": 15.75, "Si": 34.18}, "how_its_cells_were_made": "The learned potential PET-MAD-S 1.6 cooled 6 melts of about 102 atoms (starting temperature 3800 to 4200 K) at 84 to 92 K/ps, with its pressure corrected to DFT's, to 45% of their starting temperature, and then to 300 K in a few ps. VASP, in r²SCAN+rVV10 without spin, then relaxed each glass's atoms and volume at 0 K. Springs kept the hot anions from pairing. So fast a quench leaves more disorder than a real glass has, and the composition may really crystallise or unmix.", "cell": "Number 1 of 6. One cell's values scatter about the glass's.", "atoms_in_the_cell": {"Al": 8, "N": 44, "O": 16, "Si": 35}, "structure": {"method": "A learned potential's quench, last relaxed in r²SCAN+rVV10 by our DFT code.", "cubic_cell_side_angstrom": 10.481, "positions_angstrom": {"Al": [[6.65, 8.0, 8.33], [7.85, 5.14, 7.14], [7.83, 2.59, 3.61], [2.39, 7.61, 5.27], [6.72, 3.19, 9.26], [2.66, 3.03, 2.31], [1.38, 7.85, 7.92], [10.46, 3.77, 5.11]], "N": [[3.92, 0.72, 3.41], [9.2, 7.57, 5.57], [2.63, 8.58, 6.79], [4.57, 2.88, 1.94], [6.31, 9.37, 9.59], [8.27, 6.7, 0.89], [7.46, 8.95, 7.01], [0.9, 0.53, 9.38], [9.95, 2.92, 10.15], [1.99, 7.7, 9.68], [6.55, 1.26, 3.17], [7.27, 3.48, 7.61], [1.97, 4.72, 9.7], [7.33, 1.08, 6.11], [4.0, 3.16, 4.44], [1.66, 3.7, 5.99], [5.03, 9.76, 5.77], [8.17, 3.86, 2.25], [3.04, 9.08, 4.13], [6.32, 1.48, 10.16], [4.88, 3.78, 9.91], [10.19, 8.64, 8.1], [1.11, 6.43, 6.61], [6.3, 5.82, 6.25], [0.11, 5.34, 4.09], [3.91, 0.75, 0.11], [0.31, 4.28, 1.56], [2.86, 1.08, 5.93], [7.61, 6.21, 3.7], [8.85, 0.31, 9.48], [9.5, 2.14, 4.73], [2.2, 9.27, 1.79], [3.64, 5.08, 7.67], [7.27, 9.22, 4.21], [2.92, 2.33, 8.56], [2.61, 4.84, 2.88], [7.76, 9.74, 1.41], [3.46, 6.0, 5.41], [1.5, 2.34, 3.66], [10.21, 8.84, 0.46], [1.29, 6.65, 1.39], [2.06, 2.45, 0.65], [6.84, 3.54, 4.86], [4.19, 10.42, 8.14]], "O": [[6.13, 5.33, 1.51], [1.04, 7.74, 4.11], [4.98, 7.63, 7.57], [5.06, 2.28, 6.92], [9.68, 1.75, 2.17], [0.38, 10.32, 3.59], [8.03, 6.55, 8.42], [9.26, 8.08, 2.88], [5.23, 5.45, 3.73], [5.26, 9.32, 2.22], [9.63, 10.21, 6.02], [6.04, 6.36, 9.68], [3.82, 6.13, 0.48], [9.76, 1.93, 7.49], [7.71, 4.42, 10.05], [9.38, 4.93, 6.22]], "Si": [[3.7, 10.45, 4.93], [1.44, 9.12, 3.38], [0.1, 1.44, 3.5], [9.06, 1.22, 6.18], [9.48, 3.23, 1.39], [2.26, 6.22, 0.01], [8.25, 7.77, 4.14], [5.18, 5.38, 0.25], [6.57, 2.63, 6.34], [6.76, 9.91, 5.78], [2.29, 5.17, 6.52], [4.85, 2.22, 0.46], [4.16, 9.06, 7.11], [3.79, 4.86, 4.03], [7.67, 6.0, 9.94], [10.25, 6.24, 5.5], [8.84, 8.34, 1.35], [2.36, 1.32, 9.93], [5.09, 0.05, 9.55], [1.31, 8.22, 0.71], [2.5, 2.53, 5.05], [9.96, 1.59, 9.09], [3.72, 9.7, 2.56], [6.53, 5.22, 4.66], [0.99, 3.66, 0.14], [9.15, 8.82, 6.77], [7.43, 10.48, 10.34], [4.98, 2.06, 3.34], [6.71, 10.05, 2.78], [7.64, 5.51, 2.11], [3.36, 3.95, 8.93], [3.74, 1.43, 7.36], [1.03, 5.44, 2.63], [10.21, 9.69, 9.45], [4.72, 6.09, 6.74]]}}, "density": {"method": "The volume that VASP's r²SCAN+rVV10 gave after the learned potential's quench.", "known_error": "It was 4% from the measured density (root mean square) in 45 oxide glasses and dense films.", "g_per_cm3": 2.99}, "thermal_conductivity": {"method": "Calculated by the harmonic theory of Allen and Feldman, in r²SCAN+rVV10 without spin, by our plane-wave PAW DFT code. That relaxed the cell's atoms again at its volume, to 0.003 eV/Å, and found its force constants by perturbation theory, at 500 eV and Γ. They were interpolated to 4×4×4 wavevectors, with the long-ranged forces of the Born charges. A mode's diffusivity sums its couplings to the others by the heat flux, and we gave that sum's delta function a Gaussian's standard deviation of 1.7 meV, which is four spacings of the lower half of the modes. The modes have Bose–Einstein statistics, and the structure is frozen at every temperature. Anharmonicity, the long free paths of sound waves, any electrons' heat and a film's interfaces are left out.", "known_error": "It usually reads low, and it failed its check on films. For about 55 bulk oxide glasses at room temperature, it gave a median 0.8 of the measured value, and 0.65 to 1.1 for eight in ten. About a quarter of those were measured as diffusivities, which we multiplied by our own heat capacities. For 19 oxide and nitride films the median was 0.8 too, but that range was 0.5 to 1.6, and it predicted the changes between one laboratory's films no better than assuming none. In–Zn and In–Ga–Zn oxides read 0.45 to 0.75, and no oxide of Hf or Zr could be checked. Other temperatures are nearly unchecked, and the cold values can be much lower still, as Si₃N₄'s was at 100 K.", "cautions": ["Some of these results are doubtful; see the notes after them."], "at_300_k_w_per_m_k": 1.34, "along_x_y_and_z_at_300_k_w_per_m_k": [1.29, 1.33, 1.41], "by_temperature_w_per_m_k": {"100 K": 0.49, "150 K": 0.795, "200 K": 1.03, "250 K": 1.21, "300 K": 1.34, "400 K": 1.52, "500 K": 1.64, "600 K": 1.71}, "notes_on_the_results": {"cautions": ["In this cell, halving or doubling the Gaussian changes the value at 100 K by 15%."]}}, "dielectric_response": {"method": "Perturbation theory in r²SCAN+rVV10 by our DFT code, on a shifted 2×2×2 mesh, with the ions' part from the harmonic modes at Γ. One soft mode can dominate that part in a cell.", "known_error": "These weren't themselves checked against measurements. In 356 oxide cells both constants were a median 2% above those of a method in VASP, whose static constant erred by about 25% against measured oxides. That one was 1.6 to 1.8 times too high for five of nine films with much La or Zr, and only 0.4 to 0.6 of the four highest measured constants, those of Nb₂O₅, SrTa₂O₆, LaLuO₃ and a bismuth borate.", "electronic_dielectric_constant": 3.65, "static_dielectric_constant": 7.96, "mean_born_charges_e": {"Al": 2.84, "N": -2.36, "O": -1.97, "Si": 3.22}}, "run_times": ["r²SCAN+rVV10 relaxation, perturbation theory with a field and Allen–Feldman sums in our DFT code (103 atoms): 406 s on 16 vCPUs (AMD EPYC)."]}